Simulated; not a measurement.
{"property": "capture of carriers at a defect's level", "host": "SiGe, ordered as zinc blende (the real alloy is random)", "formula": "SiGe", "space_group": "F-43m", "defect": "Pd on a site of Si", "symbol": "Pd_Si", "level": "(-1/-2)", "series": ["Capture at the levels of Pd_Si in SiGe, ordered as zinc blende (the real alloy is random)", "Capture at the (-1/-2) level of Pd_Si in SiGe, ordered as zinc blende (the real alloy is random), alone and with a neighbouring defect", "Capture at the (-1/-2) level of defects on a site of Si in SiGe, ordered as zinc blende (the real alloy is random)", "Capture at the (-1/-2) level of Pd on a group-IV site, in several hosts"], "method": "Every value is calculated by DFT, and not measured, in our plane-wave PAW DFT code. Each is under its method's name: the screened hybrid HSE06; DD-r²SCAN, which is r²SCAN with a share of 1/ε∞ = 0.081 of unscreened exact exchange; the middle-range hybrid HISS; or plain r²SCAN, whose gap is too narrow. The cell has 216 sites, on r²SCAN's lattice, with a shifted 2×2×2 k-mesh and smooth cutoffs centred on 360 eV (HSE06 and HISS) and 390 eV (DD-r²SCAN and r²SCAN). The defect's runs and the band edges take large frozen cores for Ge. Each charge's start came from a search of many sites, shapes and spins in r²SCAN and HSE06. HSE06 relaxed those starts. To find two states that a downhill path joins, one charge's structure is then given the other charge and relaxed. Each method relaxed both states at those spins, and followed each along the line through the minima, with closed shells kept unpolarised. Lower electronic states were searched for at both minima's structures, and not at the other points. The points take a looser SCF tolerance than the default, which moved a test's energy by under 0.2 meV. Where the carrier leaves its orbital on the defect, the difference of the two curves is extended as a straight line. Levels have Kumagai and Oba's correction (Phys. Rev. B 89, 195205), and count from that method's own band edges. Cross-sections follow Alkauskas, Yan and Van de Walle (Phys. Rev. B 90, 075202), on each method's anharmonic curves. All take HSE06's electron–phonon coupling with the bands within 26 meV of the edge, uncorrected for the cell's charge, and a point charge's Sommerfeld factor at HSE06's harmonic mean mass. That analysis is by our own code. There is no spin–orbit coupling, dispersion term, vibrational entropy or narrowing of the gap by vibrations.", "lab_check": {"result": "This kind missed most of the marks that were set before it was compared with measurements. Only its levels passed. The figures are HSE06's, mostly for Si, Ge and GaN, and no gate oxide or silicon nitride was checked.", "levels": "Passed in HSE06 and DD-r²SCAN, and missed in the other two. 55 of 57 were found, and missed by 0.13 eV on average (10% of the gap), and by up to 0.67. DD-r²SCAN's missed by 0.13, HISS's by 0.18 and r²SCAN's by 0.28. Differences within a host missed by 0.14 eV, which is 90% of their mean size, though those over 0.2 eV had the right sign in 93% of pairs. The only three in oxides (Ga₂O₃ and ZnO) were all about 0.4 eV too shallow (34 to 71% of their depth). HSE06's gaps of GaN and AlN are 8% too narrow, and the other hybrids' 5 to 16% too wide. Oxides' gaps may be further off.", "relaxation_energies": "Missed. 20 were too large by 0.17 eV on average (53% of the measured mean), as an offset and not a factor, and the other hybrids' were larger still. In GaN about 0.07 eV of that comes from how the measured ones are defined. Changes within a host were good to 28%, and those over 0.1 eV had the right sign in 96% of pairs. Ten phonon energies were 37% too low, largely as they leave out the ions beyond the cell.", "light": "Missed. All 16 energies were too low, by 0.45 eV on average (17%; DD-r²SCAN's missed by 12% and HISS's by 11%) and by up to 1.3 in ZnO, though changes over 0.2 eV within a host all had the right sign. Ten widths in GaN were within 11% on average, but their order was unreliable.", "cross_sections": "Missed badly. 30 of 44 got a value. The 16 that release under three times their relaxation energy were off by a median factor of 10, and by up to 10⁵. The other 14 were off by a median factor of about 6,000, and by up to 10¹⁰ or more, nearly all too low, as were all 7 at attractive centres.", "barriers": "Missed. The cross-sections' own had a value for only 11, which missed by 0.02 eV on average, or as much as their size. Of the 16 classical barriers on the curves, 8 were under 0.1 eV, and the rest were 0.12 to 2.3 eV. So a high barrier or a small cross-section here doesn't show that the real capture is slow."}, "known_error": "A random sample, of 69 levels of 25 defects, was repeated in HSE06 in a cell about twice as large, at one k-point. In gaps over 2 eV the levels moved by 0.3% of the gap on average, the relaxation energies by 1.5% of their mean and the barriers by 5% of theirs. In narrower gaps those were 1.3%, 7% and 27%, the last mostly in a few cases. Cross-sections typically moved under twofold, but at worst by over 10⁵ (in Ge). By the later, fuller set of those repeats, about one in nine distances between the minima, and one in seven Huang–Rhys factors, moved by 10% or more. Searching 26 crossings in all coordinates changed their barriers by about 20% of their mean, and lowered 5 by over 0.1 eV. In a small cell, VASP's HSE06 repeated 172 sums of the two relaxation energies to 0.3% of their mean in the wider gaps, and to 0.5% in the narrower. In one more it ended in another electronic state, and was 55% higher. A barrier that rests on an extended curve is rough. Searching 47 defects again, with three times the random moves, found a state that was over 0.1 eV lower at 5 of their 154 stable charges (3%), all in oxides.", "definitions": "Q is the mass-weighted distance along the straight line from the higher charge's minimum (x = 0) to the lower's (x = 1). A charge's relaxation energy is its energy at the other's structure above its own minimum. Its phonon energy is from the cell's curvature along Q about that minimum, and its Huang–Rhys factor counts the phonons in its relaxation. A barrier on the curves is the least classical energy at which the two states meet, with the carrier at its band's edge. Tunnelling or a crossing off the line can make a real activation energy far lower, and a repulsive centre's field adds to it. Marcus's is (released − λ)²/4λ, for the mean relaxation energy λ, where the two are within twofold. A capture is inverted if it releases more than the final charge's relaxation energy. Light's energies are vertical ones, between the level and that band's edge. They're given where they lie in the gap and both charges keep the carrier on the defect, and don't show that it glows. A width is at half height, for a Gaussian. It takes one vibration along the line for all those in the cell, and so is narrower than they would give wherever soft and stiff ones both take part. A cross-section is for direct capture by many phonons alone, into one final structure, and is the coefficient over √(3kT/m), with the density-of-states mass. It leaves out capture through excited or hydrogen-like states, other vibrations, Auger capture and light, so a real one can be far larger. The carrier is taken to be in its band, though many oxides trap holes by themselves. A host's atom between the sites, with an empty site beside it, has sometimes just swung aside by about 1 Å, with its bonds whole. A small v is a vacancy.", "notes_with_values_in_HSE06_unless_they_name_another_method": ["Some of these results are doubtful; see the notes after them."], "band_gap_eV": {"HSE06": 1.09, "DD-r²SCAN": 1.1, "HISS": 1.35, "r²SCAN": 0.77}, "level_above_valence_band_eV": {"HSE06": 1.05, "DD-r²SCAN": 1.05, "HISS": 1.25, "r²SCAN": 0.87}, "distance_between_the_minima_u½Å": {"HSE06": 3.6, "DD-r²SCAN": 3.24, "HISS": 3.34, "r²SCAN": 3.11}, "longest_move_of_an_atom_Å": {"HSE06": 0.22, "DD-r²SCAN": 0.2, "HISS": 0.21, "r²SCAN": 0.19}, "states": [{"charge": -1, "net_spin_μB": 1, "structure_in_HSE06": "One Pd lies on a 4-fold site of Si, with 4 Ge at 2.37 to 2.43 Å.", "relaxation_energy_eV": {"HSE06": 0.17, "DD-r²SCAN": 0.15, "HISS": 0.18, "r²SCAN": 0.08}, "phonon_energy_meV": {"HSE06": 11, "DD-r²SCAN": 12, "HISS": 12, "r²SCAN": 11}, "Huang_Rhys_factor": {"HSE06": 16.0, "DD-r²SCAN": 13.0, "HISS": 15.0, "r²SCAN": 7.1}}, {"charge": -2, "net_spin_μB": 0, "structure_in_HSE06": "One Pd lies on a 4-fold site of Si, with 4 Ge at 2.38 Å.", "relaxation_energy_eV": {"HSE06": 0.11, "DD-r²SCAN": 0.1, "HISS": 0.12, "r²SCAN": 0.09}, "phonon_energy_meV": {"HSE06": 8, "DD-r²SCAN": 9, "HISS": 9, "r²SCAN": 9}, "Huang_Rhys_factor": {"HSE06": 13.0, "DD-r²SCAN": 12.0, "HISS": 13.0, "r²SCAN": 10.0}}], "electron_capture": {"reaction": "Pd_Si(-1) + e⁻ → Pd_Si(-2)", "centre": "repulsive", "energy_released_eV": {"HSE06": 0.04, "DD-r²SCAN": 0.05, "HISS": 0.1, "r²SCAN": -0.1}, "barrier_rests_on_an_extended_curve_in": "r²SCAN", "barrier_on_the_curves_eV": {"HSE06": 0.02, "DD-r²SCAN": 0.01, "HISS": 0.0, "r²SCAN": 0.1}, "Marcus's_barrier_eV": {"HSE06": 0.02, "DD-r²SCAN": 0.01, "HISS": 0.0, "r²SCAN": 0.1}, "absorbed_light_that_frees_the_carrier_eV": {"HSE06": 0.21, "DD-r²SCAN": 0.2, "HISS": 0.28}, "direct_multiphonon_cross_section_at_300_K_cm²": {"HSE06": 1.5e-17, "r²SCAN": 4.1e-18}, "in_HSE06": {"coupling_eV_per_u½Å": 0.0066, "coupling_taken_at": "Pd_Si(-1)", "Sommerfeld_factor_at_300_K": 0.045, "coefficient_at_300_K_cm³_per_s": 3.1e-10, "cross_section_cm²": {"150 K": 5.1e-18, "450 K": 2.1e-17}, "its_activation_energy_near_300_K_eV": 0.03}}, "hole_capture": {"reaction": "Pd_Si(-2) + h⁺ → Pd_Si(-1)", "centre": "attractive", "energy_released_eV": {"HSE06": 1.05, "DD-r²SCAN": 1.05, "HISS": 1.25, "r²SCAN": 0.87}, "barrier_rests_on_an_extended_curve_in": "HSE06, DD-r²SCAN, HISS and r²SCAN", "barrier_on_the_curves_eV": {"HSE06": 1.18, "DD-r²SCAN": 1.33, "HISS": 1.64, "r²SCAN": 1.51}, "Marcus's_barrier_eV": {"HSE06": 1.48, "DD-r²SCAN": 1.65, "HISS": 2.01, "r²SCAN": 1.88}, "emitted_light_eV": {"HSE06": 0.88, "DD-r²SCAN": 0.9, "HISS": 1.07}, "its_width_at_0_K_eV": {"HSE06": 0.11, "DD-r²SCAN": 0.1, "HISS": 0.12}, "doubts_on_the_cross_section": "In HSE06 the capture releases over three times its relaxation energy, where one vibration gives far too little, and other routes usually take over. An attractive centre often captures much faster through its hydrogen-like states.", "direct_multiphonon_cross_section_at_300_K_cm²": {"HSE06": "under 1e-24", "DD-r²SCAN": "under 1e-24", "HISS": "under 1e-24", "r²SCAN": "under 1e-24"}, "in_HSE06": {"coupling_eV_per_u½Å": 0.0066, "coupling_taken_at": "Pd_Si(-1)", "Sommerfeld_factor_at_300_K": 11.0}}, "agreement_between_methods": {"the_level_lies": {"in the gap's upper half": "HSE06, DD-r²SCAN and HISS", "outside the gap": "r²SCAN"}, "the_lower_barrier_on_the_curves_is": {"the electron's": "HSE06, DD-r²SCAN, HISS and r²SCAN"}, "the_electron's_capture_is": {"not inverted": "HSE06, DD-r²SCAN, HISS and r²SCAN"}, "the_hole's_capture_is": {"inverted": "HSE06, DD-r²SCAN, HISS and r²SCAN"}, "range_of_λ_among_the_hybrids_as_percent_of_its_mean": 16}, "atoms_in_HSE06": {"orbital_that_takes_the_carrier": "By Löwdin's projections at x = 0.5 and one k-point, which can make like atoms differ, it has 23% on Ge3 (mostly p), 17% on Ge4 (mostly p) and 16% on Pd1 (mostly d), and 9% on the half of the atoms that is furthest from the defect.", "bonds_and_near_distances_that_change_most_Å_from_-1_to_-2": ["Ge3–Pd1 2.429 → 2.377", "Ge4–Pd1 2.430 → 2.378", "Ge4–Si1 2.387 → 2.341", "Ge3–Si2 2.387 → 2.341", "Si1–Ge5 2.400 → 2.370", "Ge6–Si2 2.400 → 2.370"], "columns": "atom | place at x = 0, in Å from the defect's middle | move to x = 1, in Å | moments at x = 0 and 1, in μB", "nearest_atoms": ["Pd1 | 0.00 0.00 0.00 | 0.00 0.00 0.22 | 0.23 0.00", "Ge1 | 1.51 1.51 -1.03 | -0.07 -0.07 0.04 | 0.01 0.00", "Ge2 | -1.51 -1.51 -1.03 | 0.07 0.07 0.04 | 0.01 0.00", "Ge3 | -1.36 1.36 1.49 | -0.09 0.09 -0.05 | 0.13 0.00", "Ge4 | 1.36 -1.36 1.49 | 0.09 -0.09 -0.05 | 0.13 0.00", "Si1 | 2.79 -2.79 0.22 | 0.07 -0.07 0.01 | 0.04 0.00", "Si2 | -2.79 2.79 0.22 | -0.08 0.08 0.01 | 0.04 0.00", "Ge5 | 4.17 -4.17 1.61 | 0.05 -0.05 0.01 | 0.03 0.00", "Ge6 | -4.17 4.17 1.61 | -0.05 0.05 0.01 | 0.03 0.00"]}, "curves_in_HSE06": {"columns": "x | Q in u½Å | the cell's energy in eV above its own minimum, of Pd_Si(-1) | of Pd_Si(-2). Brackets mark a point that the curve leaves out, as one charge's electrons are changing their state there or before it, and a dash one that wasn't obtained.", "points": ["-3.51 | -12.60 | 2.449 | –", "-2.52 | -9.06 | 1.385 | (1.689)", "-1.69 | -6.06 | 0.613 | 0.954", "-0.87 | -3.14 | 0.157 | 0.419", "0.00 | 0.00 | 0.000 | 0.108", "0.25 | 0.90 | 0.012 | 0.060", "0.50 | 1.80 | 0.046 | 0.026", "0.75 | 2.70 | 0.100 | 0.007", "1.00 | 3.60 | 0.173 | 0.000", "2.15 | 7.75 | (0.242) | 0.163", "3.14 | 11.28 | – | 0.675", "3.91 | 14.06 | – | 1.435", "4.71 | 16.95 | – | 2.607"]}, "host_crystal": {"primitive_cell_Å": ["2.7734 -2.7734 0.0000", "-2.7734 0.0000 -2.7734", "2.7734 2.7734 0.0000"], "supercell_matrix": [[3, 6, 3], [3, 0, 3], [3, 0, -3]], "nearest_image_Å": 16.6, "means_over_directions_in_HSE06": {"optical_permittivity": 12.37, "static_permittivity": 12.4}, "masses_of_one_band_and_valley_in_HSE06": {"electron": {"density_of_states": 0.33, "harmonic_mean": 0.26}, "hole": {"density_of_states": 0.46, "harmonic_mean": 0.16}}}, "notes_on_the_results": {"notes_with_values_in_HSE06_unless_they_name_another_method": ["The search's lowest Pd_Si(-1) in HSE06 had three unpaired electrons. A distorted one with a single unpaired electron was chosen by hand instead, as the likelier real state.", "In the search for starts Pd_Si(-2) had another spin within 0.1 eV, so its spin is undecided.", "In r²SCAN the level lies outside the gap, so one of the two charges would give up its carrier to a band.", "In r²SCAN the carrier changes its orbital on the defect between the minima. The curves keep to one orbital, so barriers beyond that change are less sure."]}, "run_times": ["HSE06 relaxation and search for lower electronic states in our DFT code, 3 runs (216 atoms): 34 to 71 s each on one H200.", "HSE06 in our DFT code: both charges' relaxations, the points of both curves, and the searches for lower electronic states (216 atoms): 581 s on one H200.", "HSE06 relaxation of the perfect supercell, and band edges in the primitive cell, in our DFT code (216 atoms): 20 s on one H200.", "HSE06 electron–phonon couplings with the band edges in our DFT code (216 atoms): 286 s on one H200.", "DD-r²SCAN in our DFT code: both charges' relaxations, the points of both curves, and the searches for lower electronic states (216 atoms): 618 s on one H200.", "DD-r²SCAN relaxation of the perfect supercell, and band edges in the primitive cell, in our DFT code (216 atoms): 28 s on one H200.", "HISS in our DFT code: both charges' relaxations, the points of both curves, and the searches for lower electronic states (216 atoms): 473 s on one H200.", "HISS relaxation of the perfect supercell, and band edges in the primitive cell, in our DFT code (216 atoms): 24 s on one H200.", "r²SCAN in our DFT code: both charges' relaxations, the points of both curves, and the searches for lower electronic states (216 atoms): 2,840 s on 32 vCPUs (AMD EPYC).", "r²SCAN relaxation of the perfect supercell, and band edges in the primitive cell, in our DFT code (216 atoms): 45 s on 32 vCPUs (AMD EPYC)."]}